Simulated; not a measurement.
{"formula": "Bi2O2(TeO3)", "space_group": "Aem2", "property": "point defect", "of": {"defect": "Sn on Bi's site", "site": ["Bi", "4c", 0.3763, 0.25, 0.4822]}, "method": {"name": "HSE06 supercell at one k-point, with the atoms held where r²SCAN+rVV10 left them after a search in PBEsol, and corrected for its size", "program": "VASP 6.6.1, with our DFT code for the band gap and the permittivities, and pydefect 0.10.1 for the correction", "known_error": "Twenty donors' levels were 0.13 eV from measured ones on average, but the eight deeper than 0.1 eV were 0.3 off and the worst 1.2."}, "notes": ["Only the nearest neighbours are listed, so longer bonds may be left out.", "In such a compound of Bi, HSE06's gap may be too wide as well as too narrow, and the levels' depths err with it.", "The remaining notes are on the crystal's structure and ground state.", "Without spin–orbit coupling, a wide gap in r²SCAN+rVV10 of an oxide of Bi is typically within about 10% of the measured edge of absorption."], "structure": {"cell": {"a": 11.542, "b": 16.442, "c": 5.497}, "sites": [["Bi", "4c", 0.1208, 0.25, 0], ["Bi", "4c", 0.3763, 0.25, 0.4822], ["Bi", "8d", 0.1088, 0.085, 0.4682], ["Te", "8d", 0.3685, 0.0797, 0.9602], ["O", "4a", 0, 0, 0.2671], ["O", "4c", 0.2095, 0.25, 0.3492], ["O", "8d", 0.0186, 0.1606, 0.1884], ["O", "8d", 0.2349, 0.0454, 0.1216], ["O", "8d", 0.2965, 0.1593, 0.7682], ["O", "8d", 0.4336, 0.1449, 0.2061]], "relaxed_in": "r²SCAN+rVV10", "starting_structure": "a measured one from the Crystallography Open Database"}, "values": {"host_band_gap_eV": 3.14, "stable_charges": [1, -1], "transition_levels": [{"charges": "+1/-1", "above_valence_band_eV": 2.25, "below_conduction_band_eV": 0.89}]}, "ground_state": {"method": "r²SCAN+rVV10", "program": "our DFT code", "energy_above_hull_meV_per_atom": 0, "magnetic_order": "none"}, "notes_on_the_results": {"notes": ["Charges from +1 to −1 were calculated, in a supercell of 96 atoms whose images lie 11.5 Å apart. There, at one mean-value k-point, away from Γ, VASP relaxed ten defect structures with PBEsol, and then, with r²SCAN+rVV10, the best at each charge that the defect held. A relaxation stops, often at its first step in the second functional, once it is predicted to gain under 4 meV more in the first or 8 meV in the second, and that gain is counted. One that runs out of steps may have up to 50 meV left. The size correction (after Kumagai and Oba) uses a static permittivity of 17 to 51 by axis. Of three sites it is on the one that is lowest at a charge of −1, by 0.21 and 0.23 eV in PBEsol. Its other charges were started only there, and on another site its levels may differ.", "VASP then ran HSE06 on four of the defect's structures and on the perfect cell, with the atoms held. Those are the states that were stable in r²SCAN or might become so, and the hybrid hasn't tested any other charge. The valence-band top is the perfect cell's highest level, moved by r²SCAN's step from its k-point to the true top, and the gap of 3.1 eV is HSE06's by our DFT code. These values leave out spin–orbit coupling, which narrows the ground state's gap by 0.07 eV.", "As the Fermi level rises through the gap, the defect's charge goes from +1 to −1. (+1/−1) lies 2.25 eV above the valence-band top and 0.89 eV below the conduction-band bottom. It takes more than one electron at once (negative U), and there the charge 0 lies 0.39 eV higher.", "Counting from the valence-band top, the study from r²SCAN+rVV10's energies, in the same gap, has (+1/−1) at 2.17 eV.", "At a charge of −1, it has 5 O at 2.05 to 2.57 Å, where Bi had 5 O at 2.06 to 2.39 Å. At a charge of +1, it has 6 O at 1.96 to 2.15 Å, where Bi had 5 O at 2.06 to 2.39 Å, and lies 0.3 Å off the site, and 2 O atoms have moved 1.2 Å towards the defect's site."]}, "run_times": {"this_property": ["Our DFT code, r²SCAN single point (32 atoms, 24 k-points): 40 s on 4 vCPUs (Intel Xeon 6975P-C).", "Our DFT code, r²SCAN single point (32 atoms, 96 k-points): 19 s on 16 vCPUs (AMD EPYC).", "Our DFT code, r²SCAN single point with band energies, 3 runs (32 atoms): from 35 s (48 k-points, bands at 4 k-points) to 1.9 min (24 k-points, bands at 28 k-points) on 4 vCPUs, summing to 3.4 min.", "Our DFT code, HSE06 single point with band energies (32 atoms, 24 k-points, bands at 1 k-point): 2.4 min on 32 vCPUs (AMD EPYC).", "Our DFT code, r²SCAN DFPT Γ-point phonons, permittivity and Born charges with their ground state (32 atoms, 45 k-points, further k-points of its own for the field's response): 11 s on one H100 GPU.", "Our DFT code, r²SCAN DFPT Γ-point phonons with their ground state (32 atoms, 120 k-points): 6.2 min on 16 vCPUs (AMD EPYC).", "pydefect, finite-size charge corrections, 18 runs: 2 to 5 s each on 4 vCPUs (AMD EPYC), summing to 52 s.", "Its runs, timed or not, include those on the perfect crystal, and the semilocal search for the defect's structures."]}}